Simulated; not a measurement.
{"formula": "Sr2CoZnN", "space_group": "P4/mmm", "property": "orbital make-up of the electronic states", "method": {"name": "r²SCAN, with Löwdin's projections of the states", "program": "our DFT code", "known_error": "In our tests on 61 crystals, our DFT code and VASP agreed within 0.05 eV on a centre and 1 point on a share nine times in ten, but another choice of orbitals often changes a share by 10 to 60% of itself, and typically moves a centre by 0.1 eV, or by 0.3 for an early metal's d and 0.7 for a metal's p."}, "notes": ["Our DFT code projects the states on free atoms' orbitals, made orthogonal by Löwdin's method, and our own script averages over energy, so counts and shares are approximate.", "A shell's centre is the mean energy of the middle 80% of its filled states, over all its element's atoms, and its marks are the means around their 10% and 90% points. Its count includes its share of the bonds, so a formally empty shell has one too.", "What a shell has below the lowest energy that is counted, as in the 2s bands of N, O and F, is left out, so its count can be short.", "In our tests against measurement (in arXiv:1505.05245 and arXiv:2007.11150), r²SCAN put the d states of Zn and Cd 1.6 to 3.2 eV too high.", "Energies are from the Fermi level, and states are counted down to −12 eV, or −17 for Zn 3d. A shell may have gaps between its marks, so its centre is a mean and needn't be a level. Weight in a distant band can pull a mark far out, and the centre too.", "Densities of states are of both spins, and are converged to about 5%, except beside narrow peaks and in dips. Those at the Fermi level are averaged over about 0.1 eV, so beside a steep edge they take in its tail.", "The rest of the states lies in shells that aren't named, such as most elements' outer s, or in no orbital, as between the atoms. Most metals' empty p shells aren't projected on, so their neighbours' counts and shares take in part of that weight.", "The empty d shell of Sr is projected on for the shares, and not for the counts.", "The d shell of Sr is wide enough to take in part of the neighbours' states, so its weight at the Fermi level can be too high.", "The remaining notes are on the crystal's structure and ground state.", "r²SCAN can give a metal moments that are too large, or that the real one lacks, and can choose the wrong order.", "r²SCAN puts the magnetic metals Cr, Fe and Co too low in energy beside many of their compounds, so this crystal's energy above the hull may be too high."], "values": {"filled_shells": {"Co 3d": {"electrons_per_atom": 7.7, "centre_eV": -2.33, "lower_mark_eV": -5.0, "upper_mark_eV": -0.9}, "Zn 3d": {"electrons_per_atom": 10.0, "centre_eV": -7.49, "lower_mark_eV": -7.5, "upper_mark_eV": -7.4}, "N 2p": {"electrons_per_atom": 4.5, "centre_eV": -4.08, "lower_mark_eV": -6.1, "upper_mark_eV": -2.0}}, "states_at_the_fermi_level_per_eV_per_atom": 0.42, "mean_states_per_eV_per_atom_in_ranges_from_the_fermi_level": {"−1.5 to 0 eV": 0.54, "−0.3 to 0 eV": 0.39, "0 to 0.3 eV": 0.5, "0 to 1.5 eV": 0.65}, "shares_at_the_fermi_level_percent": {"Sr 4d": 47, "Co 3d": 18, "N 2p": 3, "the rest": 32}, "states_at_the_fermi_level_per_eV_per_atom_of_its_element": {"Sr 4d": 0.48, "Co 3d": 0.38, "Zn 3d": 0.004, "N 2p": 0.068}}, "structure": {"cell": {"a": 5.444, "c": 3.571}, "sites": [["Sr", "2e", 0, 0.5, 0.5], ["Co", "1a", 0, 0, 0], ["Zn", "1c", 0.5, 0.5, 0], ["N", "1b", 0, 0, 0.5]], "relaxed_in": "r²SCAN", "starting_structure": "a calculated one from the Alexandria database"}, "ground_state": {"method": "r²SCAN", "program": "our DFT code", "energy_above_hull_meV_per_atom": 89, "magnetic_order": "antiferromagnetic"}, "notes_on_the_results": {"notes": ["Within 1.5 eV of the Fermi level the density of states, per eV and atom and averaged over about 0.1 eV, is highest (1.33) at −1.05 eV. It stays above half of that from −1.18 to −0.83 eV. Within 1.5 eV of the Fermi level it is lowest (0.066) at −1.35 eV."]}, "run_times": {"this_property": ["Our DFT code, r²SCAN single point with density of states, 2 runs (10 atoms, 245 k-points, 1,296-point k-mesh for the density of states, spin-polarised): 20 to 25 s each on 16 vCPUs (AMD EPYC).", "Of these, the runs added for the analysis of the shells (methods run: r²SCAN) used 6.7 vCPU-minutes.", "Of these, the runs added for the analysis of the Fermi level (methods run: r²SCAN) used 5.3 vCPU-minutes.", "A calculation may also rest on runs that weren't added for it."]}}